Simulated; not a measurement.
{"formula": "CsCa(CO3)F", "space_group": "P-62m", "property": "Seebeck coefficient against doping and temperature", "of": {"carriers": "electrons"}, "method": {"name": "Boltzmann equation at a constant relaxation time, on r²SCAN's bands with spin–orbit coupling", "program": "The DFT code and BoltzTraP2 26.3.1", "known_error": "In our only tests with gaps over 1 eV in r²SCAN, on three oxides and TiCoSb, whose gaps reach 2.2 eV, it fell short of all 14 measured coefficients, typically by a third. Our checks add no k-points between the lines that a note describes, so a value can occasionally be off by several times what they show, above all where many bands cross near an edge, as in a supercell."}, "notes": ["Each mass is that of one parabolic band with as many electrons and the same conductivity or Seebeck coefficient.", "The values without an axis are for grains of all orientations side by side.", "While one sign of carrier conducts, the coefficient depends on how the relaxation time changes with energy, and not on its length. The second set of values has scattering in proportion to the density of states, which in doped crystals missed measurements by more, nearly always falling short, and sometimes had the wrong sign.", "The highest power factor is sought among the dopings of 10¹⁷ to 10²¹ per cm³ that give the coefficient the carriers' own sign, and leave the Fermi level within 0.5 eV of the gap.", "Doping only moves the Fermi level in the static crystal's bands, which is crude at 10²¹ per cm³. Phonon drag and polarons are left out, and whether the crystal can be so doped or so heated isn't calculated.", "The remaining notes are on the crystal's structure and ground state.", "The gap in r²SCAN is typically 20 to 30% too narrow, by our tests."], "structure": {"cell": {"a": 9.282, "c": 4.549}, "sites": [["Cs", "3f", 0.279, 0, 0], ["Ca", "3g", 0.6135, 0, 0.5], ["C", "1b", 0, 0, 0.5], ["C", "2d", "1/3", "2/3", 0.5], ["O", "3g", 0.8614, 0, 0.5], ["O", "6k", 0.2068, 0.5183, 0.5], ["F", "3f", 0.6158, 0, 0]], "relaxed_in": "r²SCAN", "starting_structure": "a measured one from the Crystallography Open Database"}, "values": {"net_doping_per_cm3": [1e+18, 1e+19, 1e+20, 1e+21], "seebeck_coefficient_microvolt_per_K": {"300 K": [-420, -228, -78, -8], "600 K": [-510, -314, -135, -29], "900 K": [-565, -368, -181, -56]}, "seebeck_coefficient_with_scattering_by_density_of_states_microvolt_per_K": {"300 K": [-374, -186, -52, 75], "600 K": [-462, -267, -96, 49], "900 K": [-514, -317, -132, 22]}, "seebeck_coefficient_by_axis_microvolt_per_K": {"a": {"300 K": [-420, -228, -76, -17], "600 K": [-510, -314, -135, -36], "900 K": [-566, -369, -183, -59]}, "c": {"300 K": [-420, -228, -80, 20], "600 K": [-511, -315, -135, -10], "900 K": [-563, -365, -177, -47]}}, "conductivity_over_relaxation_time_1e18_per_ohm_m_s": {"300 K": [0.049, 0.49, 4.7, 23], "600 K": [0.047, 0.47, 4.5, 20], "900 K": [0.042, 0.41, 3.9, 18]}, "conductivity_over_relaxation_time_by_axis_1e18_per_ohm_m_s": {"a": {"300 K": [0.05, 0.5, 4.8, 26], "600 K": [0.048, 0.48, 4.6, 22], "900 K": [0.043, 0.42, 3.9, 19]}, "c": {"300 K": [0.046, 0.46, 4.5, 16], "600 K": [0.045, 0.45, 4.4, 17], "900 K": [0.04, 0.4, 3.7, 15]}}, "fermi_level_above_the_conduction_band_bottom_eV": {"300 K": [-0.06, 0.01, 0.13, 0.46], "600 K": [-0.18, -0.05, 0.11, 0.41], "900 K": [-0.32, -0.14, 0.07, 0.37]}, "conductivity_mass_in_electron_masses": {"300 K": [0.58, 0.58, 0.6, 1.2], "600 K": [0.6, 0.6, 0.63, 1.4], "900 K": [0.67, 0.68, 0.73, 1.6]}, "seebeck_mass_in_electron_masses": {"300 K": [0.56, 0.57, 0.58, null], "600 K": [0.57, 0.57, 0.57, 0.49], "900 K": [0.58, 0.58, 0.58, 0.63]}, "highest_power_factor_over_relaxation_time_1e10_W_per_m_K2_s": {"300 K": 3.1, "600 K": 8.3, "900 K": 13}, "doping_at_that_power_factor_per_cm3": {"300 K": 4e+19, "600 K": 9e+19, "900 K": 1e+20}, "seebeck_coefficient_at_that_power_factor_microvolt_per_K": {"300 K": -133, "600 K": -143, "900 K": -162}, "gap_of_these_bands_eV": 5.2}, "ground_state": {"method": "r²SCAN", "program": "dft", "energy_above_hull_meV_per_atom": 0, "magnetic_order": "none"}, "notes_on_the_results": {"notes": ["The bands have a gap of 5.20 eV, against a gap of 5.20 eV without spin–orbit coupling.", "Within 0.3 eV of their bottom, the conduction bands have minima at Γ (one valley).", "The sums count the calculated bands' states within 1.2 eV of the band edges, with BoltzTraP2's limit on the Fermi function's argument (fd._FD_XMAX) set to 60. For the second set, our script finds the mean squared velocity at each energy in bins of 0.005 meV, on up to eight randomly shifted k-meshes.", "BoltzTraP2 interpolated the bands from 126 k-points that symmetry leaves distinct, and misses further points near the edges by about 1 meV. The crystal's lattice planes lie up to 8.0 Å apart, so each k-point near a band edge was put on a line of 16 across the zone, at right angles to those planes. As a check, the sums were repeated with lines of half as many, with other random shifts. That changes the given tables of Seebeck coefficients and conductivities by 2% or less, with a coefficient's size taken as at least 86 μV/K and at most 500. A Seebeck mass is also null where the coefficient is under 10 μV/K in size."]}, "run_times": {"this_property": ["r²SCAN+SOC single point with band energies, 3 runs (21 atoms, 45 k-points): from 15 s (bands at 3 k-points) to 51 s (bands at 37 k-points) on 16 vCPUs (AMD EPYC), summing to 94 s.", "r²SCAN+SOC single point with band energies (21 atoms, 45 k-points, bands at 96 k-points): 4.3 min on 16 vCPUs (Intel Xeon).", "BoltzTraP2, band interpolation and Boltzmann transport, 2 runs (21 atoms, 18 bands): 22 s (72 irreducible k-points) and 24 s (126 irreducible k-points) on 4 vCPUs (Intel Xeon).", "BoltzTraP2, band interpolation and search for valleys (21 atoms, 18 bands, 36 irreducible k-points): 2 s on 4 vCPUs (Intel Xeon).", "Together these used 97 vCPU-minutes."]}}